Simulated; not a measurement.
{"material": "amorphous Ti₈₁Nb₁₉ oxide", "family": "optical oxide films and glasses", "design": {"base": "Ti", "second": "Nb", "second_percent": 19, "third": null, "third_percent": 0, "fourth": null, "fourth_percent": 0}, "nominal_atomic_percent": {"Nb": 6.14, "O": 67.69, "Ti": 26.17}, "method": "One cell of this glass, which learned potentials quenched from the melt and DFT then relaxed. One cell's values scatter about the glass's. Springs kept the hot anions from pairing. So fast a quench leaves more disorder than a real glass has, and the composition may really crystallise or unmix. VASP then calculated the cells in r²SCAN+rVV10 at one k-point, without spin. A cell counts as relaxed if no force is over 0.15 eV/Å. A learned potential proposes how the ions follow a strain or a field, and directions in which it slides are pinned. That can leave one cell's modulus a fifth too high. The moduli are Voigt's averages, an upper bound. Neighbours are counted within 1.32 times the cation's usual distance to its three nearest anions, and their means are over the cations. The mean bond length averages each kind of bond's median. The formation energy is from the elements' crystals and molecules, whose runs had their own cutoff and k-meshes, with no correction. The electrons' responses are plain r²SCAN's. The spectrum is of independent electrons on a finer mesh, with the empty bands raised by HSE06's shift. Tauc's line is fitted where α is 30,000 to 200,000 per cm, and no gap is given where it ends well below the cells' lowest transitions. The index is at 633 nm, from ε∞ in a finite field, with that spectrum's dispersion.", "check_against_measurements": {"summary": "Against measurements on dense films and bulk glasses of oxides and oxynitrides, this method's mean error, and its root-mean-square error in a change, were: density 1% low and 5% (45 cases); Young's modulus 18% low and 21% (29 cases); index 1% high and 3% (34 cases); dielectric constant κ 3% low and 37% (76 cases); Tauc gap 13% low and 23% (31 cases, and 1 with no value). Over amorphous materials of all sorts, they were 1% high and 2% for 50 bond lengths, and 1% high and 13% for 53 coordination numbers. No formation energy or thermal conductivity was compared.", "properties": {"density": {"bar": "met", "least_change_taken_as_resolved": "12%"}, "Young's modulus": {"bar": "missed, with an error in a change of 21% (23% among films), against a bar of 11% and 64% for predicting no change", "least_change_taken_as_resolved": "26%"}, "refractive index": {"bar": "missed, with an error in a change of 4.1% among films, against a bar of 3.5% and 19% for predicting no change", "least_change_taken_as_resolved": "7%"}, "dielectric constant κ": {"bar": "missed, with an error in a change of 37% (45% among films), against a bar of 15% and 90% for predicting no change", "least_change_taken_as_resolved": "57%"}, "Tauc gap": {"bar": "missed, with an error in a change of 23%, against a bar of 9% and 39% for predicting no change", "least_change_taken_as_resolved": "26%"}, "mean bond length": {"bar": "missed, with an error in a change of 2.7% among films, against a bar of 2% and 22% for predicting no change", "least_change_taken_as_resolved": "4%"}, "mean coordination number": {"bar": "missed, with an error in a change of 13% (15% among films), against a bar of 10% and 69% for predicting no change", "least_change_taken_as_resolved": "17%"}}}, "atoms_in_the_cell": {"Nb": 6, "O": 67, "Ti": 26}, "density_g_per_cm3": 3.943, "youngs_modulus_gpa": 103.756, "mean_coordination": 5.5, "mean_bond_length_angstrom": 1.947, "formation_energy_ev_per_atom": -3.188, "static_dielectric_constant": 26.303, "refractive_index": 2.342, "tauc_gap_ev": 4.083, "bulk_modulus_gpa": 92.695, "shear_modulus_gpa": 39.498, "electronic_dielectric_constant": 5.166, "hse06_gap_between_levels_at_gamma_ev": 3.99, "failures": [], "structure_from_the_learned_potential": {"cubic_cell_side_angstrom": 10.671, "positions_angstrom": {"Nb": [[8.032, 6.928, 1.158], [5.015, 7.615, 8.985], [7.767, 2.829, 6.347], [10.334, 7.27, 3.401], [0.025, 3.741, 3.979], [10.136, 3.701, 0.316]], "O": [[9.377, 5.635, 0.31], [1.296, 4.777, 0.712], [2.565, 10.228, 4.404], [8.032, 1.144, 5.352], [7.442, 8.673, 1.572], [4.208, 4.624, 2.929], [1.894, 5.12, 7.629], [9.888, 7.87, 1.759], [6.667, 3.707, 2.734], [4.567, 2.5, 1.26], [2.956, 3.415, 9.513], [7.245, 7.278, 6.589], [8.23, 10.324, 10.015], [2.234, 8.778, 1.405], [8.345, 7.56, 9.975], [5.665, 3.732, 10.189], [1.201, 9.926, 9.998], [6.483, 5.903, 1.192], [8.51, 2.997, 10.309], [3.149, 0.661, 0.088], [3.645, 6.218, 8.824], [10.519, 10.184, 5.311], [1.107, 2.526, 7.648], [4.601, 7.632, 6.927], [0.626, 5.556, 3.198], [1.276, 8.189, 3.988], [3.665, 5.179, 0.624], [1.204, 7.016, 9.548], [6.091, 6.269, 4.324], [8.634, 3.259, 4.296], [2.943, 6.754, 2.733], [6.071, 0.917, 3.822], [5.793, 1.218, 9.837], [9.918, 3.4, 2.123], [1.864, 3.443, 3.174], [9.358, 3.042, 7.202], [0.082, 4.656, 5.614], [6.914, 9.219, 4.828], [5.144, 0.105, 6.335], [4.852, 8.212, 0.079], [4.338, 8.101, 4.24], [7.017, 3.923, 7.976], [6.215, 9.248, 8.529], [2.969, 1.843, 5.711], [4.314, 9.983, 2.052], [3.347, 5.66, 5.442], [7.022, 1.068, 1.609], [3.95, 1.265, 8.286], [1.679, 10.308, 7.268], [9.293, 8.062, 4.663], [8.463, 9.823, 7.06], [8.571, 5.984, 2.972], [0.548, 2.215, 10.564], [7.621, 4.795, 5.801], [0.449, 2.063, 4.628], [1.573, 0.825, 2.292], [10.115, 8.425, 8.546], [6.364, 6.364, 8.838], [9.979, 0.07, 1.086], [7.072, 1.508, 7.785], [5.819, 2.876, 5.652], [3.264, 8.87, 9.027], [0.234, 4.615, 9.283], [8.678, 0.112, 3.216], [9.321, 5.84, 7.889], [3.919, 1.703, 3.486], [1.691, 7.849, 6.778]], "Ti": [[5.087, 0.956, 2.214], [2.373, 1.332, 7.323], [5.962, 7.919, 5.459], [8.627, 9.903, 5.283], [2.382, 5.04, 2.164], [4.098, 2.106, 10.116], [6.967, 2.725, 9.398], [5.245, 4.396, 1.254], [8.226, 10.337, 1.292], [8.294, 9.127, 8.757], [0.911, 0.589, 0.599], [4.224, 6.155, 3.976], [2.073, 1.563, 3.796], [7.765, 1.626, 3.446], [7.388, 4.886, 3.868], [5.684, 0.318, 8.049], [0.262, 4.099, 7.413], [10.05, 6.614, 9.414], [1.339, 8.763, 8.651], [7.55, 5.738, 7.471], [1.351, 9.391, 5.557], [4.826, 1.518, 5.19], [3.372, 9.43, 0.209], [2.955, 6.52, 6.986], [2.279, 5.069, 9.665], [2.993, 8.802, 3.119]]}}, "structure_relaxed_by_dft": {"cubic_cell_side_angstrom": 10.657, "positions_angstrom": {"Nb": [[8.032, 6.911, 1.149], [5.001, 7.577, 8.982], [7.747, 2.814, 6.331], [10.322, 7.253, 3.401], [0.017, 3.74, 3.958], [10.137, 3.676, 0.321]], "O": [[9.368, 5.606, 0.32], [1.285, 4.732, 0.711], [2.559, 10.232, 4.373], [8.06, 1.13, 5.368], [7.468, 8.652, 1.576], [4.181, 4.673, 2.92], [1.855, 5.12, 7.608], [9.914, 7.849, 1.753], [6.588, 3.74, 2.742], [4.535, 2.477, 1.257], [2.928, 3.39, 9.478], [7.195, 7.274, 6.601], [8.253, 10.289, 9.999], [2.223, 8.933, 1.335], [8.338, 7.519, 9.949], [5.648, 3.693, 10.189], [0.945, 10.061, 9.772], [6.476, 5.89, 1.19], [8.516, 2.964, 10.286], [3.09, 0.636, 10.656], [3.611, 6.206, 8.809], [10.514, 10.18, 5.36], [1.085, 2.534, 7.6], [4.552, 7.642, 6.95], [0.645, 5.561, 3.178], [1.279, 8.202, 3.963], [3.646, 5.17, 0.611], [1.177, 7.006, 9.574], [6.065, 6.306, 4.316], [8.578, 3.263, 4.309], [2.948, 6.824, 2.657], [6.116, 0.955, 3.852], [5.778, 1.161, 9.856], [9.874, 3.377, 2.136], [1.874, 3.465, 3.179], [9.319, 3.033, 7.209], [0.024, 4.67, 5.583], [6.917, 9.2, 4.786], [5.162, 0.013, 6.331], [4.927, 8.165, 0.11], [4.305, 8.143, 4.243], [7.008, 3.9, 7.993], [6.2, 9.207, 8.548], [2.956, 1.806, 5.721], [4.383, 10.024, 2.052], [3.303, 5.69, 5.387], [7.096, 1.092, 1.631], [4.014, 1.321, 8.231], [1.762, 10.283, 7.237], [9.294, 8.056, 4.678], [8.397, 9.796, 7.048], [8.568, 5.98, 2.982], [0.557, 2.184, 10.569], [7.545, 4.787, 5.792], [0.434, 2.06, 4.591], [1.645, 0.869, 2.268], [10.078, 8.322, 8.454], [6.329, 6.315, 8.843], [10.013, 0.053, 1.169], [7.103, 1.479, 7.81], [5.772, 2.823, 5.771], [3.219, 8.87, 9.125], [0.226, 4.592, 9.271], [8.684, 0.032, 3.265], [9.291, 5.768, 7.859], [3.961, 1.724, 3.524], [1.675, 7.835, 6.765]], "Ti": [[5.145, 1.011, 2.236], [2.378, 1.347, 7.35], [5.932, 7.959, 5.475], [8.635, 9.875, 5.252], [2.377, 5.066, 2.152], [4.082, 2.098, 10.076], [6.966, 2.683, 9.396], [5.241, 4.398, 1.246], [8.269, 10.315, 1.255], [8.309, 9.088, 8.717], [0.955, 0.551, 0.575], [4.21, 6.213, 3.947], [2.099, 1.604, 3.775], [7.828, 1.58, 3.457], [7.348, 4.906, 3.862], [5.717, 0.291, 8.052], [0.226, 4.103, 7.381], [10.028, 6.561, 9.385], [1.31, 8.766, 8.654], [7.509, 5.708, 7.463], [1.368, 9.387, 5.561], [4.825, 1.462, 5.231], [3.532, 9.444, 0.258], [2.927, 6.509, 6.961], [2.255, 5.059, 9.641], [2.959, 8.82, 3.107]]}}, "run_times": ["melt and quench on the learned potential PET-MAD-S 1.6 (with VASP's single points, to correct its pressure), 6 runs (99 atoms): 4,965 to 7,181 s each on 4 vCPUs (AMD EPYC, Intel Xeon).", "r²SCAN+rVV10 relaxation in VASP, 6 runs (99 atoms): 781 to 6,921 s each on 16 vCPUs (AMD EPYC, Intel Xeon).", "r²SCAN response to a field in VASP, 4 runs (99 atoms): 1,360 to 3,666 s each on 16 vCPUs (AMD EPYC, Intel Xeon).", "r²SCAN+rVV10 force constants in VASP, 4 runs (99 atoms): 1,073 to 2,251 s each on 16 vCPUs (AMD EPYC, Intel Xeon).", "r²SCAN+rVV10 elastic constants in VASP, 5 runs (99 atoms): 1,190 to 3,271 s each on 16 vCPUs (AMD EPYC).", "HSE06 levels in VASP, 4 runs (99 atoms): 205 to 388 s each on 16 vCPUs (AMD EPYC).", "r²SCAN optical spectrum in VASP, 4 runs (99 atoms): 600 to 1,587 s each on 16 vCPUs (AMD EPYC)."]}